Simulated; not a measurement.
{"title": "Sb₂(g) → Sb₂*, on GaAs(001)-c(4×4)β", "sort": "adsorption of a growth species", "process": "epitaxy on GaAs from the vapour, or its doping, pretreatment or contamination", "equation": "Sb₂(g) → Sb₂*", "surface": "GaAs(001)-c(4×4)β: blocks of three As dimers on a whole layer of As. It is clean. In the equation, * marks a group on the surface.", "molecules": ["diantimony"], "series": [{"series": "adsorption of a growth species, as the reaction changes (crystal: GaAs; face: (001)-c(4×4)β; cover: none)", "what_changes": "the reaction", "here": "Sb₂(g) → Sb₂*"}, {"series": "adsorption of a growth species, as the crystal changes (reaction: Sb₂(g) → Sb₂*; face: (001)-c(4×4)β; cover: none)", "what_changes": "the crystal", "here": "GaAs"}, {"series": "adsorption of a growth species, as the face changes (reaction: Sb₂(g) → Sb₂*; crystal: GaAs; cover: none)", "what_changes": "the face", "here": "(001)-c(4×4)β"}], "method": {"slab": "The slab has 8 atomic layers, and was built at the bulk's r²SCAN+rVV10 lattice constants. Its lowest two layers are held, as is the underside's ending of H on three dangling bonds in four. The top's reconstruction and cover were chosen, and weren't tested against others. For this record DFT relaxed all but the 28 held atoms of the slab's 74 (Ga₂₄As₃₈H₁₂), in a periodic cell of 11.30 by 11.30 Å at 90° (1.28 nm²) that is 25 Å high.", "dft": "Plane-wave PAW DFT in our DFT code, with a cutoff of 510 eV (around which the plane waves fade out), a 2×2 mesh of k-points shifted from Γ by 0.5 and 0.5 of a step, Gaussian smearing of 0.02 eV and a dipole correction. Each gas is one molecule in a box, at the same cutoff. Structures were converged on r²SCAN+rVV10's own forces, to 0.03 eV/Å unless a doubt says otherwise, by our optimiser, in which a learned potential only chooses the next point. Each energy is then a single point with a search for lower electronic states, magnetic ones included. The values in HSE06-D3(BJ), rev-vdW-DF2, RPBE and ωB97M-V are such single points on r²SCAN+rVV10's structures, and not those methods' own minima or saddles. RPBE has no dispersion term, so can put a state that dispersion binds, as it does a large adsorbed molecule, far too high.", "search": "Where a state's sites or forms were searched, that was done with the potential PET-MAD (PET-MAD-S 1.6, learned from r²SCAN without spin), with D3(BJ) added. DFT relaxed the lowest few, and its lowest is given, passing over any that were seen to have split or swapped atoms. A lower form may exist. Further starts, with the molecule across two opened dimers, were built by rule. The potential also began with the molecule inside the surface's bonds, and from the forms that like molecules took on like faces."}, "known_errors": ["This sort of step hasn't been checked against measurements. Where 17 of our saddles' energies from the gas were set against experiments, mostly for small molecules on silicon and metals, r²SCAN+rVV10 was off by 0.38 eV on average (70% of their mean size), and too low in 16. On the same structures the error was 0.30 eV (55%) in rev-vdW-DF2, 0.28 eV (51%) in RPBE.", "On our structures, mostly of non-metals, VASP's single points repeated 133 of r²SCAN+rVV10's barriers to 0.008 eV on average (1% of their mean size), and 159 reaction energies to 0.012 eV (1%). A finer k-mesh moved such values by under 0.01 eV on average (under 1%), and by 0.17 eV at most.", "Energies are electronic ones, extrapolated to no smearing, with no zero-point, thermal or entropy terms and no spin–orbit coupling. They hold for this slab and coverage, and the slab's size wasn't varied for this case."], "doubts": ["Some of these results are doubtful; see the notes after them."], "values": [{"quantity": "adsorption energy", "definition": "The energy with the molecule in the lowest place that was found, less that of the surface and the molecule apart, so it's negative where it binds. No path from the gas was calculated.", "eV": {"r²SCAN+rVV10": -2.65, "HSE06-D3(BJ)": -3.18, "rev-vdW-DF2": -2.23, "RPBE": -1.41, "ωB97M-V": -2.75}, "agreement": "The slab's 4 methods with dispersion agree on the sign, and span 0.95 eV, or 36% of r²SCAN+rVV10's value. RPBE, without dispersion, has the same sign as r²SCAN+rVV10."}], "notes": ["In ωB97M-V the atoms' moments differ much from r²SCAN+rVV10's in the state “Sb₂ in the gas”."], "states": {"about": "All of these are r²SCAN+rVV10's, unless a key names another method. An atom's number is its place in the cell, and a bonded neighbour is any atom within about 1.3 times the sum of the covalent radii, which at a saddle can be a mere contact. Bader's charges are left out where their basins were doubtful, and on a slab with covalent bonds between like atoms, where their signs can mislead. Löwdin's are on another scale, and are too positive by the electrons that their orbitals miss, as their mean shows. A slab's gap and edges are those of the whole thin slab at its k-points, surface states and underside included, so they aren't the material's own. Those points omit Γ, so they can overstate even the slab's gap, and serve only to compare states. Where a molecule has no bound empty level, its LUMO is a state of its box. The dipole is the whole cell's, and is positive where its positive end is on top.", "each": [{"state": "the surface", "formula": "Ga₂₄As₃₈H₁₂", "forms_relaxed_by_dft": 1, "loewdin_charges_e": {"mean of all atoms": 0.03}, "gap_eV": {"r²SCAN+rVV10": 1.23, "HSE06-D3(BJ)": 1.67}, "band_edges_from_the_vacuum_eV": {"r²SCAN+rVV10": {"highest_filled": -5.29, "lowest_empty": -4.06}, "HSE06-D3(BJ)": {"highest_filled": -5.5, "lowest_empty": -3.84}}, "dipole_e_Å": -0.42}, {"state": "Sb₂ in the gas", "formula": "Sb₂", "bonded_neighbours_Å": {"Sb1": "Sb2 2.48", "Sb2": "Sb1 2.48"}, "loewdin_charges_e": {"Sb1": 0.05, "Sb2": 0.05, "mean of all atoms": 0.05}, "homo_lumo_gap_eV": {"r²SCAN+rVV10": 2.58, "HSE06-D3(BJ)": 3.0}}, {"state": "Sb₂ on the surface", "formula": "Ga₂₄Sb₂As₃₈H₁₂", "forms_relaxed_by_dft": 10, "bonded_neighbours_Å": {"Sb75": "As6 2.69, As4 2.69, Sb76 2.92", "Sb76": "As2 2.68, As3 2.68, Sb75 2.92"}, "loewdin_charges_e": {"Sb75": 0.18, "Sb76": 0.21, "mean of all atoms": 0.03}, "gap_eV": {"r²SCAN+rVV10": 1.32, "HSE06-D3(BJ)": 1.76}, "band_edges_from_the_vacuum_eV": {"r²SCAN+rVV10": {"highest_filled": -5.05, "lowest_empty": -3.73}, "HSE06-D3(BJ)": {"highest_filled": -5.26, "lowest_empty": -3.5}}, "dipole_e_Å": -0.23, "positions_Å": "As2 8.17 2.87 16.82; As3 11.36 6.06 16.80; As4 5.57 5.48 16.75; As6 8.75 8.67 16.76; Sb75 7.42 6.80 18.17; Sb76 9.49 4.75 18.21"}]}, "notes_on_the_results": {"doubts": ["With the molecule on it, the slab's own As2–As3 and As4–As6 parted, so the adsorption energy includes that opening."]}, "run_times": ["relaxations with the learned potential PET-MAD and D3(BJ), 2 runs (76 atoms): 86 to 236 s each on 8 vCPUs (AMD EPYC, Intel Xeon).", "r²SCAN+rVV10 relaxation in our DFT code, with the learned potential PET-MAD choosing the steps, 11 runs (74 to 76 atoms): 61 to 510 s each on 16 vCPUs (AMD EPYC, Intel Xeon).", "r²SCAN+rVV10 single point in our DFT code, with a search for lower electronic states, 11 runs (74 to 76 atoms): 103 to 583 s each on 16 vCPUs (AMD EPYC, Intel Xeon, Intel Xeon 6975P-C, Intel Xeon Platinum 8259CL).", "rev-vdW-DF2 single point in our DFT code, with a search for lower electronic states, 2 runs (74 to 76 atoms): 86 to 128 s each on 16 vCPUs (AMD EPYC).", "RPBE single point in our DFT code, with a search for lower electronic states, 2 runs (74 to 76 atoms): 64 to 141 s each on 16 vCPUs (AMD EPYC, Intel Xeon).", "HSE06-D3(BJ) single point in our DFT code, with a search for lower electronic states, 2 runs (74 to 76 atoms): 24 to 33 s each on one H100.", "ωB97M-V single point in our DFT code, with a search for lower electronic states, 2 runs (74 to 76 atoms): 53 to 62 s each on one H100.", "r²SCAN+rVV10 relaxation of a molecule in our DFT code, with the learned potential PET-MAD choosing the steps (2 atoms): 13 s on 8 vCPUs (AMD EPYC).", "r²SCAN+rVV10 single point of a molecule in our DFT code, with a search for lower electronic states (2 atoms): 21 s on 8 vCPUs (AMD EPYC).", "rev-vdW-DF2 single point of a molecule in our DFT code, with a search for lower electronic states (2 atoms): 13 s on 8 vCPUs (AMD EPYC).", "RPBE single point of a molecule in our DFT code, with a search for lower electronic states (2 atoms): 8 s on 8 vCPUs (AMD EPYC).", "HSE06-D3(BJ) single point of a molecule in our DFT code, with a search for lower electronic states (2 atoms): 14 s on 8 vCPUs (AMD EPYC).", "ωB97M-V single point of a molecule in our DFT code, with a search for lower electronic states (2 atoms): 98 s on 8 vCPUs (AMD EPYC)."]}